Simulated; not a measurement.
{"formula": "Sr2(CN2)F2", "space_group": "P-3m1", "property": "lattice thermal conductivity", "of": {"temperature_K": 300}, "method": {"name": "the phonons' Boltzmann equation with three-phonon, four-phonon and isotope scattering, and wave-like tunnelling between branches, on forces from r²SCAN", "program": "The DFT code, and phono3py 4.13, with our own scripts for the force constants, the four-phonon rates and the isotopes' scattering", "known_error": "In our test of r²SCAN near 300 K on 44 crystals that are bonded in three dimensions, it lay typically 13% above single crystals' measured values and 50% above polycrystals', and one in ten was off by a factor of 2. Our first tests had four-phonon rates from the quartic constants alone. With this record's method, on r²SCAN's or r²SCAN+rVV10's forces from the DFT code, 68 crystals' conductivities near 300 K lay a median of 12% above their measured values, and missed them by a factor of 1.3 on average. Most of those have no molecular ion."}, "notes": ["The crystal is taken as perfectly ordered, and any mixing of its elements on one kind of site, as in a solid solution, would usually lower the conductivity, and greatly if their masses differ widely.", "The conductivity is a mean over directions, for the perfect lattice as it is at 0 K, whether or not that survives to this temperature.", "The force constants were fitted to the forces in 114 randomly displaced supercells, with Born charges found by perturbation theory with r²SCAN.", "The strongest bonds set the cubic forces' share, which says little of a loosely held atom.", "The carriers' medians are weighted by the heat that each mode carries, and that of the free path needn't be the product of the other two. These medians follow whichever modes still carry the heat, so more scattering can raise them.", "The carriers' speed along a direction is only its part that way, and the figures that name no direction are of the mean.", "Branches are counted from the lowest at each wavevector.", "The phonons' mesh has 1,575 wavevectors, and a listed mode's share of the heat is that of all its equivalent wavevectors together. The modes nearest Γ also stand for the longer waves that the mesh misses, so their shares, and those of the lowest frequencies, depend on the mesh.", "Tunnelling between branches is in the conductivity, and is left out of the shares of the heat and of the medians.", "Wavevectors q are in the reciprocal axes of the conventional cell.", "The remaining notes are on the crystal's structure and ground state.", "The gap in r²SCAN is typically 20 to 30% too narrow, by our tests."], "caution": "Some of these results are doubtful; see the notes after them.", "structure": {"cell": {"a": 4.032, "c": 8.355}, "sites": [["Sr", "2d", "1/3", "2/3", 0.2963], ["C", "1a", 0, 0, 0], ["N", "2c", 0, 0, 0.1472], ["F", "2d", "1/3", "2/3", 0.5962]], "relaxed_in": "r²SCAN", "starting_structure": "a calculated one, made by putting other elements into a structure from the Materials Project or the Crystallography Open Database and relaxing it with the learned potential PET-OMat"}, "values": {"conductivity_W_per_m_K": 7.1, "conductivity_by_axis_W_per_m_K": {"a": 8.7, "b": 8.7, "c": 3.9}, "isotopically_pure_conductivity_W_per_m_K": 7.1, "conductivity_in_100_nm_grains_W_per_m_K": 5.1, "conductivity_by_axis_within_one_100_nm_grain_W_per_m_K": {"a": 6.1, "b": 6.1, "c": 3.1}, "frequency_below_which_heat_is_carried_in_100_nm_grains_cm-1": {"50%": 78, "90%": 166}, "percent_of_heat_by_the_lowest_three_branches_in_100_nm_grains": 67, "lattice_thermal_diffusivity_mm2_per_s": 3.7, "isochoric_heat_capacity_MJ_per_m3_K": 1.94, "heat_carriers": {"median_free_path_nm": 31, "median_speed_km_per_s": 2.7, "median_lifetime_ps": 9.9, "percent_of_heat_capacity_that_carries_half_the_heat": 2.3}, "heat_carriers_along_the_best_direction": {"median_speed_km_per_s": 2.2, "median_lifetime_ps": 10, "percent_of_heat_capacity_that_carries_half_the_heat": 1.3}, "heat_carriers_along_the_worst_direction": {"median_speed_km_per_s": 2.1, "median_lifetime_ps": 8.2, "percent_of_heat_capacity_that_carries_half_the_heat": 1.1}, "frequency_below_which_heat_is_carried_cm-1": {"50%": 63, "90%": 149}, "percent_of_heat_by_frequency_cm-1": {"0 to 20": 7, "20 to 40": 24, "40 to 60": 16, "60 to 80": 18, "80 to 100": 12, "100 to 120": 7, "120 to 140": 5, "140 to 160": 4, "160 to 180": 2, "180 to 200": 1, "over 200": 5}, "percent_of_heat_by_branch": {"1": 29, "2": 29, "3": 17, "4": 9, "5": 7, "6": 4, "7 to 21": 5}, "modes_that_carry_the_most_heat": [{"branch": 3, "at": "q = (1/15, 0, 0)", "equivalent_wavevectors": 6, "frequency_cm-1": 33, "speed_km_per_s": 5.2, "lifetime_ps": 44, "percent_of_heat": 4.5}, {"branch": 2, "at": "q = (1/15, 0, 0)", "equivalent_wavevectors": 6, "frequency_cm-1": 18, "speed_km_per_s": 2.8, "lifetime_ps": 80, "percent_of_heat": 2.2}, {"branch": 1, "at": "q = (1/15, 0, 0)", "equivalent_wavevectors": 6, "frequency_cm-1": 9, "speed_km_per_s": 1.9, "lifetime_ps": 100, "percent_of_heat": 1.5}, {"branch": 3, "at": "q = (1/15, 1/15, 1/7)", "equivalent_wavevectors": 12, "frequency_cm-1": 60, "speed_km_per_s": 4.7, "lifetime_ps": 11, "percent_of_heat": 1.4}, {"branch": 1, "at": "q = (1/15, 0, 1/7)", "equivalent_wavevectors": 6, "frequency_cm-1": 21, "speed_km_per_s": 2.6, "lifetime_ps": 58, "percent_of_heat": 1.3}, {"branch": 1, "at": "q = (0, 1/15, 1/7)", "equivalent_wavevectors": 6, "frequency_cm-1": 17, "speed_km_per_s": 2.6, "lifetime_ps": 59, "percent_of_heat": 1.3}, {"branch": 3, "at": "q = (0, 1/15, 1/7)", "equivalent_wavevectors": 6, "frequency_cm-1": 42, "speed_km_per_s": 4.6, "lifetime_ps": 15, "percent_of_heat": 1.2}, {"branch": 3, "at": "q = (1/15, 0, 1/7)", "equivalent_wavevectors": 6, "frequency_cm-1": 41, "speed_km_per_s": 4.6, "lifetime_ps": 15, "percent_of_heat": 1.2}], "heat_capacity_weighted_anharmonic_linewidth_percent_of_frequency": 2.2, "cubic_forces_at_classical_thermal_displacements_percent_of_harmonic": 18, "four_phonon_percent_of_heat_carrying_phonons_scattering": 8, "tunnelling_percent_of_conductivity": 3}, "ground_state": {"method": "r²SCAN", "program": "dft", "energy_above_hull_meV_per_atom": 7, "magnetic_order": "none"}, "notes_on_the_results": {"notes": ["The isotopes' scattering is by Tamura's formula, with each atom's density of modes from our own sum over 47,619 wavevectors, in place of phono3py's widths.", "The four-phonon rates are our own sum of the golden rule. Beside the quartic constants, their amplitude has the cubic ones in second order, which cancel much of the quartic term where stiff bonds swing.", "Resonances, which the three-phonon rates already count, are subtracted from the four-phonon ones, and a rate that then falls below zero is set to zero.", "The conductivity would be 10% higher without four-phonon scattering, and 8% lower in the relaxation-time approximation.", "Our own correction for the longest sound waves, which phono3py's mesh samples poorly, gives 7% of the conductivity.", "The grains' walls are taken to scatter every phonon. The conductivity in grains includes 0.23 W/(m K) of tunnelling, which was calculated again with the walls' scattering added to the modes' widths. The values by axis within one grain include tunnelling.", "Tunnelling isn't calculated again for the mean values without four-phonon scattering and with one isotope of each element, but is held at 0.23 W/(m K).", "By the fitted force constants, the lowest optical mode at Γ is 69 cm⁻¹, moving the atoms mostly perpendicular to c, with 79% of its kinetic energy on Sr and 15% on N; and the lowest mode of the waves that double the cell, at A, is 14 cm⁻¹, moving the atoms mostly perpendicular to c, with 72% of its kinetic energy on Sr, 15% on F and 13% on N. Under 40 cm⁻¹ the fit can be off by tens of cm⁻¹, and can hide a weak instability. A mode can be low because its atoms are heavy, so these shares needn't show which atom is held most loosely.", "In its harmonic spectrum, by frozen waves, a mode at Γ or on the zone's boundary is too soft, beside the calculation's noise, to be sure of its frequency or that it's real."]}, "run_times": {"this_property": ["Drawing of randomly displaced supercells: 1 s on 4 vCPUs (AMD EPYC).", "r²SCAN single point, 118 runs: from 6 s (21 atoms, 12 k-points) to 20 s (35 atoms, 12 k-points) on 4 vCPUs (AMD EPYC), summing to 23 min.", "r²SCAN DFPT permittivity and Born charges with their ground state (7 atoms, 108 k-points, further k-points of its own for the field's response): 12 s on 4 vCPUs (AMD EPYC).", "phono3py and our own script, phonon Boltzmann transport with three-phonon scattering and randomly sampled four-phonon processes, after a fit of force constants to given forces (7 atoms, 1,575 three-phonon q-points): 27 min on 16 vCPUs (AMD EPYC).", "Together these used 8.8 vCPU-hours."]}}